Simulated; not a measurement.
{"film": "Mo3Si", "face": "Mo₃Si(110)", "precursor": "MoBr4", "co_reactants": ["SiH3Cl"], "about": "A calculated cycle of thermal atomic layer deposition (ALD), in growth on one face of the film itself, so it says nothing of nucleation on another material. Its values are calculated, and use a measurement only where they say so. The precursor and the process may never have been tried, and volatility wasn't calculated. * marks an adsorbed species, (g) a gas and (s) a solid. Formulas show which atoms are joined, and no multiple bonds.", "caveat": "In rev-vdW-DF2's tests of this slab with Cl, CO and an adatom, a finer k-mesh than the energies' moved an energy of adsorption by up to 0.008 eV (0.5%), a wider cell (where the site was the same) by 0.005 eV (0.3%), and more held layers by 0.05 eV (3.1%), where the percentages are of those energies' mean size.", "series": ["Thermal ALD on Mo₃Si(110) with SiH3Cl, in which the metal's precursor changes", "Thermal ALD on Mo₃Si(110) from MoBr4, in which the co-reactant changes", "Thermal ALD from MoBr4 and SiH3Cl, in which the film or its face changes"], "conditions": "MoBr4 at 10 Pa for 2 s, then SiH3Cl at 100 Pa for 10 s, each followed by 5 s in vacuum.", "method": {"slab": "The slab was cut from the crystal at rev-vdW-DF2's lattice (a = 4.891 Å), and is 6.7 Å thick, with its lowest 44% of atoms held and Si outermost. In rev-vdW-DF2 it had the lowest surface energy of 15 endings of 5 low-index faces that aren't polar, each in its smallest cell, at chemical potentials midway between those of the film's equilibria with its two neighbouring solids.", "dft": "Plane-wave PAW DFT in our DFT code. Each adsorbed fragment and each step was calculated alone on a slab about 11 to 14 Å wide. Learned potentials proposed poses and paths, and rev-vdW-DF2 gave the structures and the adsorbates' harmonic vibrations. r²SCAN+rVV10, optB88-vdW and RPBE are single points on those. optB88-vdW is close kin to rev-vdW-DF2, so their agreement shows little. RPBE has no dispersion, and can leave a molecule unbound on those structures, which acts as a false barrier to its landing, so its kinetics means little for bulky precursors.", "network": "The steps were listed by rule: the loss of each ligand, the scissions of small fragments, chosen transfers of H and of ligands, and the ways to volatile products. A step outside that list may be faster. A metal complex or silane that any of our cycles doses is taken only in the pose in which it lands, even where a step makes it on the face. Some have a form that is lower by 0.2 to about 2 eV, so such a step can be far too slow.", "rates": "Harmonic transition-state theory, on the adsorbates' own modes less a saddle's lowest, with those under 50 cm⁻¹ raised to that, and ideal gases with their full entropy. There's no tunnelling, and equivalent paths count once. Diffusion and a molecule's landing in its adsorbed state are assumed to have no barrier. An atom joins or leaves a solid, with no barrier, as a bare adatom. On a flat face a lone one usually lies well above the solid, so the last ligand may leave more easily at a real step or island. A metal atom can also do so with one of the face's O, as at a kink, and in a further run with one halogen. Either can give etching, which may or may not be real. Where DFT's layers of a compound film's own elements, or of Al or Zn, gather into islands, atoms also pass straight between those and the solids, which can speed etching as well as growth, though a step's values are a lone adatom's. Other atoms first have to leave theirs.", "simulation": "Our own mean-field rate equations, with 15 sites a nm² and nothing fitted to measurements, ran from the clean face for up to 100 cycles. Residues can go on building up for thousands, so even a growth that isn't marked as still changing may later fall, or stop. By-products never return, one with a metal, Si or B but no C or H leaves no faster than its vapour pressure in that functional allows (where it isn't also a reactant, and the calculated solids and 100 Pa of O2 can make it up; RPBE's is often many powers of ten above the others', and can give false etching), and the face keeps its structure. In a cycle, residues stay on top and block the face, and a solid that their chemical potentials favour is only noted. The precursor was also run by itself, on the steps that all its cycles on this face share, and once more with its metal's carbides, nitrides, oxides and phosphides free to grow and one atomic layer of the film within reach. Any carbon of its own can also become graphite, with no barrier, in a third such run, and in no other. In those three its own O, and its N except on a nitride, are crowded as its other fragments are. No other solid has a surface of its own, so the model can miss the growth of an oxide that ends a real window. The cycles ended sooner only where they repeated exactly, or were very slow to integrate. Any others are marked as still changing if their deposit varied by over 5% plus 0.005 atoms a nm² in the last 30, unless they swing. A swing's mean can depend on the time steps. The metal and each calculated compound of the film's two elements can grow, with no barrier to nucleation or to mixing, though a bare metal atom reaches a compound only through its pure solid, and one atomic layer of the earlier film can react in each cycle, or in the whole of a reactant's run by itself. Many windows rest on that depth. Si or B that nothing takes up stays adsorbed, so its dose limits itself by assumption. Bare foreign adatoms that are under 1e-20 a site name no solid, unless the face also holds islands of them, or bare carbon chains.", "crowding": "A fragment's binding weakens as in DFT's layers of it, or of one with the same two or more atoms other than H, and steeply beyond the densest, which a small cell can make too sharp for a large ligand. Any other, and NH3, is raised by the layer's spreading pressure times its van der Waals footprint, and if it's volatile by at most its binding. Any attraction in DFT's layers is left out, unless single atoms gather into islands. A gas with a calculated vapour pressure counts as volatile above 1e-4 Pa, a sharp switch that can itself start or stop the growth. Only this cycle's own layers lend their curves, so another cycle on this face may crowd the same fragment differently. A molecule that may lie on top of the layer takes almost no room, so one that evaporates slowly can pile up past a layer. A metal complex's saddle is raised as its reactants are, and any other by the mean of its two sides. There are no hydrogen bonds between unlike species, so NH3 and H2O are hindered too much. In 5678 of our rev-vdW-DF2 calculations of a fragment or a saddle in a layer of another, made after this rule was chosen, the mean rise was 0.52 eV, and 0.80 eV by this rule, whose mean error was 0.50 eV (77% of the rises' mean size). 40% of those layers were of O, CO, Cl or F, and 75% on pure metals. A full layer can jam, since a step's products need their whole size in it, which can give a false lack of growth. Growth can be very sensitive to those sizes: making one residue 7% smaller cut one cycle's a hundredfold, and giving fragments that differ only in H their own sizes, in place of one, moved some onsets by over 200 K, in several functionals alike. The model also assumes that H crowds only H, that bare metal atoms crowd only each other, that a co-reactant's own O, N, halogen, Si, B, Al or Zn species crowd only each other (but for O beside a halide or oxide precursor), and that all the rest crowd each other. In DFT's layers those groups do crowd each other. The assumption stands in for a real layer's defects and for reactions on top of it, so the groups' amounts can add up to more than a real face holds. One further run has a single group."}, "checks_against_measurements": ["This model missed our pass mark against published processes (70% of each outcome right, and temperatures within 50 K, better than guessing their median and 75% in order). So did an earlier version, whose cases guided its changes. It ran at its own doses, on flat faces, and is fitted to no case, but wasn't built blind to any. Growth counted, self-limited or not, at any temperature that the paper tried, unless one foreign solid stayed favoured. The figures are rev-vdW-DF2's. Its new cases are too few for a pass. Of 6 processes that grew the metal, it grew it in 3, but all of those are just old cases with one more dose. In 6 that grew an oxide or a nitride, it grew no metal, but nothing else either. For 7 precursors, its temperatures of decomposition were a mean 219 K from the published ones (42% of the absolute temperature; +162 K with its sign), or 120 K (23%; +40 K) if their carbon can become graphite, against 85 K for guessing their median. Many of the published ones are only upper bounds, and one is disputed. On the old cases, which are no test of the changes, it grew the metal in 19 of the 24 that did (RPBE in 4, and rev-vdW-DF2 in 2 if every adsorbate crowds every other), and wrongly in 3 of the 11 that didn't. It was off by 78 K (16%; +58 K) in 18 lowest reported temperatures of growth, against 47 K for guessing, and by 267 K (50%; +255 K) in 8 of decomposition, or 126 K (24%; +37 K) with graphite, against 86 K. Temperatures outside 50 to 650 °C count as those ends, and without graphite 9 of the 15 precursors didn't decompose below 650 °C. Most of the processes that grew the metal burn the ligands of Ru, Rh or Ir, and none confirms the model's growth from a chloride, or of a silicide or an aluminide.", "Against the tabulated enthalpies of 26 whole reactions of 12 precursors (halides, carbonyls and RuO₄), for each molecule of precursor, the mean absolute error was 1.57 eV (47% of the mean size) in rev-vdW-DF2, 1.59 (47%) in r²SCAN+rVV10, 1.94 (57%) in optB88-vdW and 1.76 (52%) in RPBE. Every one was too far uphill in every method, so the methods' spread doesn't show this error. VASP repeated three of them in all but RPBE, and was a further 0.05 to 0.36 eV uphill (2% to 13% of the error). In rev-vdW-DF2, 93 differences between them of over 0.3 eV (5.1 on average) were 15% off, and 95% had the right sign. So rev-vdW-DF2 missed our pass mark (0.5 eV and 15%). For 3 that burn two precursors' ligands, the mean absolute error was 5.53 eV (8.9% of the mean size) in rev-vdW-DF2, 4.46 (7.1%) in r²SCAN+rVV10, 5.67 (9.1%) in optB88-vdW and 4.88 (7.8%) in RPBE. So rev-vdW-DF2 missed our pass mark (the same).", "Against 15 barriers of small molecules on Ru, Rh, Ir and NiAl, derived from measurements (three are those of functionals that match molecular beams, one of them RPBE), the mean absolute error was 0.41 eV (46% of the mean size) in rev-vdW-DF2, 0.50 (55%) in r²SCAN+rVV10, 0.35 (39%) in optB88-vdW and 0.16 (18%) in RPBE. On average rev-vdW-DF2 put the 7 from the gas 0.56 eV (77%) too low, the 5 splittings on the surface 0.29 eV (31%) too low and the 3 recombinations 0.28 eV (22%) too high. In rev-vdW-DF2, 29 differences between them of over 0.2 eV (0.87 on average) were 58% off, and 86% had the right sign. So rev-vdW-DF2 missed our pass mark (0.2 eV and 25%, with differences under 50% off and 85% right in sign). RPBE met it. Trends between faces are barely tested. No measured case had a halogen, a precursor or a large ligand, or was on Mo or a silicide.", "Against 9 binding energies of H, O and small molecules on Ru, Rh and Ir, derived from measurements, the mean absolute error was 0.33 eV (29% of the mean size) in rev-vdW-DF2, 0.49 (43%) in r²SCAN+rVV10, 0.33 (29%) in optB88-vdW and 0.29 (25%) in RPBE. In rev-vdW-DF2, all of them were too strong. RPBE's error is mostly that of NH₃ and two alkanes, which it binds too weakly or not at all. In rev-vdW-DF2, 7 differences between them of over 0.2 eV (0.61 on average) were 25% off, and 100% had the right sign. So rev-vdW-DF2 missed our pass mark (0.2 eV and 25%, with differences under 50% off and 85% right in sign). Trends between faces are barely tested. No measured case had a halogen, a precursor or a large ligand, or was on Mo or a compound."], "this_network": {"fragments": 48, "steps": {"with a saddle": 60, "with no saddle on their lowest proposed path": 1, "with an estimated top": 4, "dropped, since a fragment of theirs falls apart by itself": 2, "left out for want of a value": 1}, "layers": 8, "left_out": ["SiBr* + H* → HBr* + Si*"]}, "how_steps_are_given": "Each functional's list is the reaction energy and the barrier (electronic, in eV), and log10 of the rate constant per second at 200, 300 and 400 °C. All are for the bare face, and count from reactants that lie apart, so crowding changes them. A rate is the constant times each reactant's coverage, and a landing's is for one site at its dose's pressure. The bonds and the prefactor are rev-vdW-DF2's, and the prefactor goes with the electronic barrier at 300 °C. The lists of fastest steps rank only scissions, chosen transfers and desorption, and not additions or most other reverse steps, which may be faster.", "cycle": {"simulation": "rev-vdW-DF2's at 225 °C", "outcome": "self-limited growth, off the film's composition; a dose converts or removes nearly all of the main solid within reach, so the amounts may depend on that assumed depth", "its last cycle's balance for each Mo atom, to two figures, without traces but with side reactions, which an endless supply of gas can make huge": "MoBr4(g) + 6.3 SiH3Cl(g) → MoSi2(s) + 0.35 SiBr4(g) + 0.064 SiBr2Cl2(g) + 0.15 SiBrCl3(g) + 0.062 SiCl4(g) + 0.39 SiHCl3(g) + 0.18 SiH2Cl2(g) + 1.1 SiBr2(g) + 2 SiCl2(g) + 9.1 H2(g)", "route": "One closed route along that cycle's net flows, for one unit of MoSi2. Others run beside it, so its net reaction needn't be the balance.", "net": {"reaction": "MoBr4(g) + 8 SiH3Cl(g) → MoSi2(s) + 2 SiBr2(g) + 4 SiCl2(g) + 12 H2(g)", "electronic energy, and free energy at 200, 300 and 400 °C with each gas at 1 bar, in eV": {"rev-vdW-DF2": [3.82, -1.92, -2.98, -4.05], "r²SCAN+rVV10": [6.16, 0.42, -0.63, -1.71], "optB88-vdW": [4.54, -1.2, -2.26, -3.33], "RPBE": [4.5, -1.23, -2.29, -3.36]}, "agreement": "The functionals agree on the sign at 300 °C, where they differ by up to 2.35 eV, or 115% of its mean size.", "by_other_methods": {"about": "Enthalpy at 298 K, partly from measurement. The gases and the solid's free atoms are in each method, in Gaussians, with rev-vdW-DF2's vibrations. The atoms condense by their elements' measured enthalpies of sublimation (CRC Handbook, 2000), and a compound forms from its elements in rev-vdW-DF2. It has no spin–orbit coupling, whose lowering of a heavy atom would put deposition further downhill. No rate or simulation uses it. Against the tabulated enthalpies of 12 reductions of gaseous halides and oxides by H₂, the mean absolute error was 0.46 eV (20% of the mean size) in ωB97M-V, 0.55 (23%) in ωB97M(2) and 0.35 (15%) in CCSD(T). So ωB97M-V missed our pass mark (0.5 eV and 15%). On the 26 reactions by which the slabs' methods were checked, the mean absolute error was 0.72 eV (21% of the mean size) in ωB97M-V, 0.85 (25%) in ωB97M(2) and 0.32 (9.4%) in CCSD(T). On the 3 that burn ligands, the mean absolute error was 1.68 eV (2.7% of the mean size) in ωB97M-V, 1.68 (2.7%) in ωB97M(2) and 0.32 (2.1%) in CCSD(T) (on the 1 that gave a value). No scored case had Rh or Ir.", "enthalpy_at_25_°C_eV": {"CCSD(T)": 3.7, "ωB97M-V": 3.3, "ωB97M(2)": 4.08}}}, "doses": [{"dose": "MoBr4", "sum": "MoBr4(g) + 13/5 Si* → 1/5 Mo5Si3(s) + 2 SiBr2(g)", "steps": [{"step": "MoBr4(g) → MoBr4*", "rev-vdW-DF2": [-3.6, 0.0, 3.6, 3.6, 3.5], "r²SCAN+rVV10": [-3.33, 0.0, 3.6, 3.6, 3.5], "optB88-vdW": [-3.52, 0.0, 3.6, 3.6, 3.5], "RPBE": [-1.73, 0.0, 3.6, 3.6, 3.5]}, {"step": "MoBr4* → MoBr3* + Br*, with no saddle by assumption", "note": "Many starts of MoBr4* fell apart as they relaxed on the learned potential PET-MAD, so the simulation lets it split and rejoin with no saddle, beside any path that has one. DFT didn't test that.", "reaction_energy_eV": {"rev-vdW-DF2": -0.58, "r²SCAN+rVV10": -0.58, "optB88-vdW": -0.52, "RPBE": -0.5}}, {"step": "MoBr3* → MoBr2* + Br*", "rev-vdW-DF2": [0.01, 0.18, 10.6, 10.9, 11.1], "r²SCAN+rVV10": [0.03, 0.22, 10.1, 10.5, 10.8], "optB88-vdW": [0.02, 0.16, 10.8, 11.1, 11.3], "RPBE": [-0.09, 0.12, 11.2, 11.4, 11.6], "bonds_at_the_saddle": "Mo–Br 4.12 Å", "log10_prefactor": 12.5}, {"step": "MoBr2* → MoBr* + Br*", "rev-vdW-DF2": [0.3, 0.4, 8.6, 9.3, 9.9], "r²SCAN+rVV10": [0.32, 0.45, 8.0, 8.9, 9.4], "optB88-vdW": [0.3, 0.37, 8.8, 9.5, 10.0], "RPBE": [0.06, 0.22, 10.4, 10.9, 11.2], "bonds_at_the_saddle": "Mo–Br 3.88 Å", "log10_prefactor": 12.8}, {"step": "MoBr* → Mo* + Br*", "rev-vdW-DF2": [0.85, 0.85, 3.4, 5.0, 6.1], "r²SCAN+rVV10": [0.94, 0.96, 2.2, 4.0, 5.3], "optB88-vdW": [0.87, 0.87, 3.2, 4.9, 6.0], "RPBE": [1.0, 1.03, 1.5, 3.4, 4.8], "bonds_at_the_saddle": "Mo–Br 4.01 Å", "log10_prefactor": 12.5}, {"step": "Mo* → Mo(s)", "reaction_energy_eV": {"rev-vdW-DF2": -1.19, "r²SCAN+rVV10": -1.27, "optB88-vdW": -1.19, "RPBE": -1.09}}, {"step": "1/2 Mo(s) + Si* → 1/2 MoSi2(s)", "times": "2", "reaction_energy_eV": {"rev-vdW-DF2": -0.33, "r²SCAN+rVV10": -0.4, "optB88-vdW": -0.3, "RPBE": -0.4}}, {"step": "5/7 MoSi2(s) → 1/7 Mo5Si3(s) + Si*", "times": "7/5", "reaction_energy_eV": {"rev-vdW-DF2": 0.2, "r²SCAN+rVV10": 0.25, "optB88-vdW": 0.17, "RPBE": 0.26}}, {"step": "Br* + Si* → SiBr*", "times": "2", "rev-vdW-DF2": [0.27, 0.46, 7.4, 8.3, 8.9], "r²SCAN+rVV10": [0.21, 0.51, 6.9, 7.9, 8.5], "optB88-vdW": [0.2, 0.42, 7.8, 8.6, 9.2], "RPBE": [-0.01, 0.41, 7.9, 8.7, 9.2], "bonds_at_the_saddle": "Si–Br 2.46 Å", "log10_prefactor": 12.3}, {"step": "SiBr* + Br* → SiBr2*", "times": "2", "rev-vdW-DF2": [0.09, 0.34, 9.1, 9.7, 10.2], "r²SCAN+rVV10": [0.12, 0.45, 7.9, 8.8, 9.4], "optB88-vdW": [0.05, 0.31, 9.5, 10.0, 10.4], "RPBE": [0.13, 0.42, 8.2, 9.0, 9.6], "bonds_at_the_saddle": "Br–Si 2.94 Å", "log10_prefactor": 12.7}, {"step": "SiBr2* → SiBr2(g)", "times": "2", "rev-vdW-DF2": [2.52, 2.52, -8.6, -4.1, -1.0], "r²SCAN+rVV10": [2.8, 2.8, -11.6, -6.6, -3.2], "optB88-vdW": [2.47, 2.47, -8.1, -3.7, -0.7], "RPBE": [1.73, 1.73, -0.3, 2.7, 4.8], "log10_prefactor": 18.0}]}, {"dose": "SiH3Cl", "sum": "1/5 Mo5Si3(s) + 8 SiH3Cl(g) → MoSi2(s) + 4 SiCl2(g) + 12 H2(g) + 13/5 Si*", "steps": [{"step": "SiH3Cl(g) → SiH3Cl*", "times": "8", "rev-vdW-DF2": [-1.57, 0.0, 5.0, 5.0, 4.9], "r²SCAN+rVV10": [-1.69, 0.0, 5.0, 5.0, 4.9], "optB88-vdW": [-1.43, 0.0, 5.0, 5.0, 4.9], "RPBE": [-0.9, 0.0, 5.0, 5.0, 4.9]}, {"step": "SiH3Cl* → SiH2Cl* + H*", "times": "8", "rev-vdW-DF2": [0.25, 0.25, 10.6, 11.1, 11.5], "r²SCAN+rVV10": [0.32, 0.32, 9.9, 10.6, 11.0], "optB88-vdW": [0.27, 0.27, 10.5, 11.0, 11.4], "RPBE": [0.29, 0.29, 10.2, 10.8, 11.2], "bonds_at_the_saddle": "Si–H 2.34 Å", "log10_prefactor": 13.4}, {"step": "SiH2Cl* → SiHCl* + H*", "times": "8", "rev-vdW-DF2": [0.09, 0.12, 12.2, 12.3, 12.5], "r²SCAN+rVV10": [0.01, 0.02, 13.0, 13.1, 13.1], "optB88-vdW": [0.2, 0.22, 11.0, 11.4, 11.7], "RPBE": [0.14, 0.14, 11.6, 11.9, 12.1], "bonds_at_the_saddle": "Si–H 2.25 Å", "log10_prefactor": 13.4}, {"step": "SiHCl* → SiCl* + H*", "times": "8", "rev-vdW-DF2": [0.21, 0.21, 10.8, 11.3, 11.6], "r²SCAN+rVV10": [0.2, 0.2, 11.0, 11.4, 11.7], "optB88-vdW": [0.26, 0.26, 10.3, 10.8, 11.2], "RPBE": [0.26, 0.26, 10.3, 10.8, 11.2], "bonds_at_the_saddle": "Si–H 2.40 Å", "log10_prefactor": 13.1}, {"step": "SiCl* → Cl* + Si*", "times": "4", "rev-vdW-DF2": [-0.14, 0.24, 10.0, 10.4, 10.7], "r²SCAN+rVV10": [-0.07, 0.36, 8.7, 9.3, 9.8], "optB88-vdW": [-0.07, 0.27, 9.6, 10.1, 10.5], "RPBE": [0.12, 0.39, 8.4, 9.1, 9.6], "bonds_at_the_saddle": "Si–Cl 2.30 Å", "log10_prefactor": 12.5}, {"step": "1/7 Mo5Si3(s) + Si* → 5/7 MoSi2(s)", "times": "7/5", "reaction_energy_eV": {"rev-vdW-DF2": -0.2, "r²SCAN+rVV10": -0.25, "optB88-vdW": -0.17, "RPBE": -0.26}}, {"step": "SiCl* + Cl* → SiCl2*", "times": "4", "rev-vdW-DF2": [-0.01, 0.41, 8.0, 8.8, 9.3], "r²SCAN+rVV10": [0.02, 0.48, 7.3, 8.2, 8.8], "optB88-vdW": [-0.05, 0.39, 8.2, 9.0, 9.5], "RPBE": [0.03, 0.33, 8.8, 9.5, 9.9], "bonds_at_the_saddle": "Cl–Si 2.25 Å", "log10_prefactor": 12.4}, {"step": "SiCl2* → SiCl2(g)", "times": "4", "rev-vdW-DF2": [2.38, 2.38, -7.2, -3.0, -0.1], "r²SCAN+rVV10": [2.67, 2.67, -10.4, -5.6, -2.3], "optB88-vdW": [2.33, 2.33, -6.7, -2.6, 0.3], "RPBE": [1.65, 1.65, 0.5, 3.3, 5.3], "log10_prefactor": 17.9}, {"step": "2 H* → H2*", "times": "12", "rev-vdW-DF2": [-0.2, 0.04, 13.0, 13.1, 13.1], "r²SCAN+rVV10": [-0.16, 0.1, 13.0, 13.1, 13.1], "optB88-vdW": [-0.27, 0.0, 13.0, 13.1, 13.1], "RPBE": [-0.3, 0.0, 13.0, 13.1, 13.1], "bonds_at_the_saddle": "H–H 1.39 Å", "log10_prefactor": 13.4}, {"step": "H2* → H2(g)", "times": "12", "rev-vdW-DF2": [0.38, 0.38, 11.6, 12.2, 12.5], "r²SCAN+rVV10": [0.45, 0.45, 10.9, 11.5, 12.0], "optB88-vdW": [0.32, 0.32, 12.2, 12.6, 12.9], "RPBE": [0.16, 0.16, 13.0, 13.1, 13.1], "log10_prefactor": 15.5}]}]}, "competing_reactions": {"fastest_steps_of_each_reactant_and_ligand": {"MoBr4*": [{"step": "MoBr4* → MoBr3* + Br*, with no saddle by assumption", "values": "as above"}, {"step": "MoBr4* → MoBr3* + Br*", "rev-vdW-DF2": [-0.58, 0.17, 11.0, 11.3, 11.6], "r²SCAN+rVV10": [-0.58, 0.17, 11.0, 11.3, 11.5], "optB88-vdW": [-0.52, 0.23, 10.4, 10.8, 11.1], "RPBE": [-0.5, 0.31, 9.5, 10.0, 10.4], "bonds_at_the_saddle": "Mo–Br 2.91 Å", "log10_prefactor": 12.8}, {"step": "MoBr4* + Si* → MoBr3* + SiBr*", "rev-vdW-DF2": [-0.31, 0.48, 7.5, 8.5, 9.1], "r²SCAN+rVV10": [-0.37, 0.53, 7.1, 8.1, 8.8], "optB88-vdW": [-0.32, 0.45, 7.9, 8.8, 9.4], "RPBE": [-0.51, 0.42, 8.2, 9.0, 9.6], "bonds_at_the_saddle": "Mo–Br 3.81 Å, Br–Si 2.80 Å", "log10_prefactor": 12.7}, {"step": "MoBr4* → MoBr4(g)", "rev-vdW-DF2": [3.6, 3.6, -18.9, -12.4, -7.8], "r²SCAN+rVV10": [3.33, 3.33, -16.0, -10.0, -5.8], "optB88-vdW": [3.52, 3.52, -18.0, -11.7, -7.2], "RPBE": [1.73, 1.73, 1.1, 4.1, 6.2], "log10_prefactor": 19.3}], "SiH3Cl*": [{"step": "SiH3Cl* → SiH2Cl* + H*", "values": "as above"}, {"step": "SiH3Cl* → SiH3* + Cl*", "rev-vdW-DF2": [0.08, 0.22, 10.4, 10.8, 11.0], "r²SCAN+rVV10": [0.09, 0.23, 10.2, 10.6, 10.9], "optB88-vdW": [0.13, 0.24, 10.1, 10.6, 10.9], "RPBE": [0.23, 0.29, 9.6, 10.1, 10.5], "bonds_at_the_saddle": "Si–Cl 2.63 Å", "log10_prefactor": 12.7}, {"step": "SiH3Cl* → SiH3Cl(g)", "rev-vdW-DF2": [1.57, 1.57, 0.6, 3.4, 5.3], "r²SCAN+rVV10": [1.69, 1.69, -0.7, 2.4, 4.5], "optB88-vdW": [1.43, 1.43, 2.0, 4.6, 6.4], "RPBE": [0.9, 0.9, 7.8, 9.3, 10.4], "log10_prefactor": 17.2}]}, "the_precursor_alone": {"about": "One dose and purge of the precursor on the clean face at 400 °C, in rev-vdW-DF2's simulation.", "gases_given_off_less_taken_up_per_nm2": {"MoBr4(g)": -6.1, "SiBr4(g)": 3.8, "Br2(g)": 1.0, "MoBr3(g)": 0.0093, "Br(g)": 0.0078}, "left_on_each_nm2": {"Br*": 3.0, "MoBr3*": 1.3, "MoBr2*": 0.17}, "doubt": "For its gases to leave at 400 °C, the model's crowding has to weaken their binding: Br2's by at least 1.2 eV. On a real face they may stay, or react in another way.", "one_of_its_routes": "MoBr4(g) → MoBr3* + Br*", "steps": [{"step": "MoBr4(g) → MoBr4*", "values": "as above"}, {"step": "MoBr4* → MoBr3* + Br*, with no saddle by assumption", "values": "as above"}]}, "by_thermodynamics": {"about": "Each reactant's most favourable overall reaction by itself or with the film, whatever its rate, among the calculated solids and this network's gases, by rev-vdW-DF2's free energy at 300 °C.", "MoBr4": {"reaction": "1/5 Mo3Si(s) + MoBr4(g) → 8/5 MoBr2(s) + 1/5 SiBr4(g)", "electronic energy, and free energy at 200, 300 and 400 °C with each gas at 1 bar, in eV": {"rev-vdW-DF2": [-2.24, -1.24, -1.04, -0.85], "r²SCAN+rVV10": [-2.16, -1.15, -0.96, -0.76], "optB88-vdW": [-2.36, -1.35, -1.16, -0.96], "RPBE": [-0.94, 0.06, 0.26, 0.45]}, "agreement": "The functionals disagree on the sign at 300 °C, where they differ by up to 1.42 eV, or 166% of its mean size."}, "SiH3Cl": {"reaction": "15/16 Mo3Si(s) + SiH3Cl(g) → 9/16 Mo5Si3(s) + 1/4 SiCl4(g) + 3/2 H2(g)", "electronic energy, and free energy at 200, 300 and 400 °C with each gas at 1 bar, in eV": {"rev-vdW-DF2": [-0.74, -1.08, -1.14, -1.2], "r²SCAN+rVV10": [-0.75, -1.09, -1.15, -1.21], "optB88-vdW": [-0.6, -0.94, -1.0, -1.06], "RPBE": [-0.57, -0.91, -0.97, -1.04]}, "agreement": "The functionals agree on the sign at 300 °C, where they differ by up to 0.18 eV, or 17% of its mean size."}}, "decomposition_in_the_gas": {"method": "Single points in Gaussian bases in our DFT code, on PBE0-D3(BJ) structures, for the single steps that a search with the learned potential OrbMol-v2 found likeliest. Saddles have transition-state theory's rates, and bonds that break without one a ceiling, from rejoining at every collision. The rates are for 10 Pa of the vapour in 100 Pa of N2, and are forward ones alone, so less is lost where the products rejoin. Surfaces, chains and routes of several steps aren't counted, and can be far faster. Against 5 measured rates of silanes' and aluminium alkyls' eliminations at high pressure, the rates were off by a mean factor of 18.1 in ωB97M-V, 19.8 in PBE0-D3(BJ) and 86.0 in r²SCAN-D4. As free-energy barriers, in ωB97M-V, 8 differences between them of over 0.2 eV (0.68 on average) were 29% off, and 100% had the right sign. So ωB97M-V missed our pass mark (tenfold, with differences under 50% off and 85% right in sign). No transition metal's rate was checked, nor the slowing at low pressure. These rates aren't in the simulation.", "MoBr4": {"fastest_at_400_°C": "MoBr4 → MoBr3 + Br", "log10 of a ceiling on the calculated channels' forward rate per second at 200, 300 and 400 °C": {"ωB97M-V": [-12.1, -7.7, -4.7], "PBE0-D3(BJ)": [-14.4, -9.6, -6.3], "r²SCAN-D4": [-16.7, -11.4, -7.8], "ωB97M(2)": [-14.8, -9.8, -6.5], "CCSD(T)": [-13.7, -9.0, -5.8]}}, "SiH3Cl": {"fastest_at_400_°C": "SiH3Cl → SiHCl + H2", "log10 of the calculated channels' forward rate per second at 200, 300 and 400 °C": {"ωB97M-V": [-16.1, -11.2, -7.7], "PBE0-D3(BJ)": [-14.9, -10.2, -6.9], "r²SCAN-D4": [-14.4, -9.8, -6.6], "ωB97M(2)": [-17.2, -12.1, -8.5], "CCSD(T)": [-16.5, -11.5, -8.0]}}}}, "simulated_growth": {"about": "Simulated every 25 °C. Growth is the metal's atoms a nm² in the last cycle, and counts from 0.15. It's unlimited, as in chemical vapour deposition, if it's over 30 or if a dose of the precursor by itself still deposits over a quarter as much after 200 to 1,900 s of it, on the shared steps, which lack any traps or routes that this cycle's add. That deposit may then still be changing, by tenfold or more. What one reactant deposits otherwise is named at about that share, and etching is a net loss of the metal. Such rates assume an endless supply of gas. Self-limited growth needn't be saturated, since the cycle may clear the residues that stop a reactant by itself. A window is where growth is self-limited, the metal's share of the deposit is within 9 at.% of the film's, the precursor doesn't go on depositing with its residues, and no foreign solid is named. One is named only if it's favoured at the end of every dose (in unlimited growth, of the precursor's), among the elements and the incomplete set of compounds, nearly all binary, that were calculated. The face also has to hold over one atom a nm² of each of its foreign elements, even if only in whole ligands, so a solid may be favoured within a window too. Of several, the one that gains most for each of its atoms is named, though another may be more stable. All four functionals put every checked deposition from a halide, a carbonyl or RuO4 too far uphill, by about half of its enthalpy's mean size, so a lack of growth, or etching, may be false even where they agree.", "doubt": "Any metal from the precursor by itself grows at this compound face's rates, though it would soon cover the face, so such growth may be false. MoBr3 leaves as fast as its vapour pressure in the model allows at 400 °C in r²SCAN+rVV10. That rate is an upper bound, and the pressure can be several powers of ten off, so any etching, onset or end of growth there is unsure. In rev-vdW-DF2 at 225 to 400 °C a dose converts or removes nearly all of the main solid in the one layer within reach, so with a deeper reach it might go on.", "rev-vdW-DF2": {"°C": [100, 150, 200, 250, 300, 350, 400], "Mo in a cycle": [5.7, 6.0, 8.8, 16, 20, 22, 23], "Si in a cycle": [11, 12, 18, 31, 40, 44, 45], "Mo from the precursor alone": [0.0095, 0, 0.0078, 0, 0.013, 0.091, 0.5]}, "r²SCAN+rVV10": {"outcomes": {"50 °C": "no growth of Mo3Si", "75 to 275 °C": "self-limited growth, off the film's composition", "300 to 650 °C": "self-limited growth, off the film's composition; a dose converts or removes nearly all of the main solid within reach, so the amounts may depend on that assumed depth"}, "°C": [100, 150, 200, 250, 300, 350, 400], "Mo in a cycle": [0.65, 3.8, 5.3, 7.6, 16, 22, 26], "Si in a cycle": [1.3, 7.6, 10, 15, 32, 45, 53], "Mo from the precursor alone": [0, 0, 0, 0.0055, 0, 0, -0.011], "at_50_°C_where_the_cycles_give_no_growth": {"left_on_each_nm2": {"Si*": 14, "MoBr3*": 2.3, "SiCl*": 2.2, "MoBr2*": 0.56}, "most_limiting_step": "The face is still slowly filling with Br, of which the doses remove less than they bring."}}, "optB88-vdW": {"outcomes": {"50 to 200 °C": "self-limited growth, off the film's composition", "225 to 550 °C": "self-limited growth, off the film's composition; a dose converts or removes nearly all of the main solid within reach, so the amounts may depend on that assumed depth", "575 to 650 °C": "unlimited growth, off the film's composition; a dose converts or removes nearly all of the main solid within reach, so the amounts may depend on that assumed depth"}, "°C": [100, 150, 200, 250, 300, 350, 400], "Mo in a cycle": [6.0, 7.1, 11, 15, 20, 21, 21], "Si in a cycle": [12, 14, 22, 30, 41, 42, 42], "Mo from the precursor alone": [0.013, 0.0063, 0.0054, 0, 0, 0.011, 0.073]}, "RPBE": {"outcomes": {"50 °C": "no growth of Mo3Si", "75 to 150 °C": "self-limited growth, off the film's composition", "175 to 500 °C": "self-limited growth, off the film's composition; a dose converts or removes nearly all of the main solid within reach, so the amounts may depend on that assumed depth", "525 to 650 °C": "etching; a dose converts or removes nearly all of the main solid within reach, so the amounts may depend on that assumed depth"}, "°C": [100, 150, 200, 250, 300, 350, 400], "Mo in a cycle": [3.0, 6.8, 8.8, 10, 10, 9.8, 9.3], "Si in a cycle": [6.0, 14, 18, 20, 20, 20, 19], "Mo from the precursor alone": [0.028, 0, 0, 0, -0.038, "etches all within reach", "etches all within reach"], "at_50_°C_where_the_cycles_give_no_growth": {"left_on_each_nm2": {"Si*": 12, "MoBr*": 5.2, "SiBr*": 0.23}, "most_limiting_step": "MoBr* → Mo* + Br*, in the dose and purge of SiH3Cl. Its barrier on the bare face is 1.03 eV. Made ten times faster both ways, it raises the growth a few cycles later from 0.031 to 0.29, the most of 14 tried that pile up no residue. Over the last 20 of 200 more cycles the mean growth is 0.29 with that haste, and 0.031 without. It makes a bare adatom, which real growth may not need."}}, "rev-vdW-DF2, if every adsorbate crowds every other": {"50 to 200 °C": "self-limited growth, off the film's composition", "225 to 650 °C": "no growth of Mo3Si"}, "rev-vdW-DF2, if a metal atom can join or leave the film with one halogen, as at a kink": {"50 to 75 °C": "self-limited growth, off the film's composition", "100 to 475 °C": "self-limited growth, off the film's composition; a dose converts or removes nearly all of the main solid within reach, so the amounts may depend on that assumed depth", "500 to 650 °C": "unlimited growth, off the film's composition; a dose converts or removes nearly all of the main solid within reach, so the amounts may depend on that assumed depth"}}, "one_simulated_cycle": {"about": "Cycle 3 of rev-vdW-DF2's simulation at 225 °C, on each nm². Only the largest amounts are given.", "doses": [{"dose": "MoBr4", "gases_given_off_less_taken_up": {"MoBr4(g)": -13, "SiBr2(g)": 12, "SiBr4(g)": 4.5}, "left_after_its_purge": {"SiBr3*": 3.1, "MoBr3*": 2.0, "Br*": 1.7}, "change_in_solids": {"MoSi2(s)": -5.0, "Mo5Si3(s)": 2.6, "Mo3Si(s)": 0.98}}, {"dose": "SiH3Cl", "gases_given_off_less_taken_up": {"H2(g)": 120, "SiH3Cl(g)": -82, "SiCl2(g)": 26, "SiHCl3(g)": 5.1, "SiBr2(g)": 3.1, "SiH2Cl2(g)": 2.3, "SiBrCl3(g)": 1.9}, "left_after_its_purge": {"Si*": 18, "Br*": 5.9}, "change_in_solids": {"MoSi2(s)": 18, "Mo5Si3(s)": -2.6, "Mo3Si(s)": -0.98}}]}, "simulated_window_up_to_400_°C": {"rev-vdW-DF2": "none", "r²SCAN+rVV10": "none", "optB88-vdW": "none", "RPBE": "none", "agreement": "No functional has one.", "rev-vdW-DF2, if every adsorbate crowds every other": "none", "rev-vdW-DF2, if the steps whose tops weren't found have no barrier": "none", "rev-vdW-DF2, if a metal atom can join or leave the film with one halogen, as at a kink": "none", "self-limited growth, without the window's other conditions": {"rev-vdW-DF2": "50 to 400 °C", "r²SCAN+rVV10": "75 to 400 °C", "optB88-vdW": "50 to 400 °C", "RPBE": "75 to 400 °C"}}}